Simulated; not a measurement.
{"formula": "ScPd8Ga2", "space_group": "C2/m", "property": "orbital make-up of the electronic states", "method": {"name": "r²SCAN, with Löwdin's projections of the states", "program": "our DFT code", "known_error": "In our tests on 61 crystals, our DFT code and VASP agreed within 0.05 eV on a centre and 1 point on a share nine times in ten, but another choice of orbitals often changes a share by 10 to 60% of itself, and typically moves a centre by 0.1 eV, or by 0.3 for an early metal's d and 0.7 for a metal's p."}, "notes": ["Our DFT code projects the states on free atoms' orbitals, made orthogonal by Löwdin's method, and our own script averages over energy, so counts and shares are approximate.", "A shell's centre is the mean energy of the middle 80% of its filled states, over all its element's atoms, and its marks are the means around their 10% and 90% points. Its count includes its share of the bonds, so a formally empty shell has one too.", "Energies are from the Fermi level, and states are counted down to −12 eV, or −17 for Sc 3d, Ga 4s and Ga 4p. A shell may have gaps between its marks, so its centre is a mean and needn't be a level. Weight in a distant band can pull a mark far out, and the centre too.", "Densities of states are of both spins, and are converged to about 5%, except beside narrow peaks and in dips. Those at the Fermi level are averaged over about 0.1 eV, so beside a steep edge they take in its tail.", "The rest of the states lies in shells that aren't named, such as most elements' outer s, or in no orbital, as between the atoms. Most metals' empty p shells aren't projected on, so their neighbours' counts and shares take in part of that weight.", "The d shell of Sc is wide enough to take in part of the neighbours' states, so its weight in the filled states and at the Fermi level can be too high."], "values": {"filled_shells": {"Sc 3d": {"electrons_per_atom": 1.6, "centre_eV": -2.79, "lower_mark_eV": -4.7, "upper_mark_eV": -0.6}, "Pd 4d": {"electrons_per_atom": 9.3, "centre_eV": -2.88, "lower_mark_eV": -4.7, "upper_mark_eV": -1.1}, "Ga 4s": {"electrons_per_atom": 1.1, "centre_eV": -7.14, "lower_mark_eV": -8.9, "upper_mark_eV": -1.9}, "Ga 4p": {"electrons_per_atom": 2.1, "centre_eV": -3.87, "lower_mark_eV": -6.1, "upper_mark_eV": -0.8}}, "states_at_the_fermi_level_per_eV_per_atom": 0.39, "mean_states_per_eV_per_atom_in_ranges_from_the_fermi_level": {"−1.5 to 0 eV": 0.93, "−0.3 to 0 eV": 0.44, "0 to 0.3 eV": 0.38, "0 to 1.5 eV": 0.35}, "shares_at_the_fermi_level_percent": {"Pd 4d": 45, "Ga 4p": 17, "Sc 3d": 10, "Ga 4s": 5, "the rest": 23}, "states_at_the_fermi_level_per_eV_per_atom_of_its_element": {"Sc 3d": 0.44, "Pd 4d": 0.24, "Ga 4s": 0.11, "Ga 4p": 0.36}}, "structure": {"cell": {"a": 13.644, "b": 4.121, "c": 6.394, "beta": 112}, "sites": [["Sc", "2a", 0, 0, 0], ["Pd", "4i", 0.1057, 0, 0.4696], ["Pd", "4i", 0.1788, 0, 0.9325], ["Pd", "4i", 0.3454, 0, 0.7776], ["Pd", "4i", 0.4601, 0, 0.2711], ["Ga", "4i", 0.2854, 0, 0.3414]], "relaxed_in": "r²SCAN", "starting_structure": "a calculated one from the Alexandria database"}, "ground_state": {"method": "r²SCAN", "program": "our DFT code", "energy_above_hull_meV_per_atom": 63, "magnetic_order": "none"}, "notes_on_the_results": {"notes": ["Within 1.5 eV of the Fermi level the density of states, per eV and atom and averaged over about 0.1 eV, is highest (1.73) at the lower end of that range. Within 1.5 eV of the Fermi level it is lowest (0.26) at +1.15 eV."]}, "run_times": {"this_property": ["Our DFT code, r²SCAN single point with density of states (11 atoms, 486 k-points, 3,179-point k-mesh for the density of states): 57 s on 16 vCPUs (AMD EPYC)."]}}